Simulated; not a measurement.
{"formula": "CdZnTe2", "space_group": "R3m", "property": "Raman spectrum", "method": {"name": "harmonic modes at Γ, from force constants by displacements in r²SCAN+rVV10, and Born charges and Raman tensors by perturbation theory in r²SCAN, with Placzek's formula for a powder's areas at 532 nm and 300 K, off resonance", "program": "The DFT code, with our own scripts for the modes, their symmetries and their areas", "known_error": "In our tests on 40 insulators, half of 110 measured Raman lines were met within 1.4%, and nine in ten within 7%; the line of largest area was the one that is measured strongest in 8 of 10 crystals (whose spectra we took from memory), and no efficiency was set against a measured one."}, "notes": ["Strongest means of largest area. Widths aren't calculated, and a narrow line may stand taller.", "Only a few kinds of bond are examined in naming a mode's motion, so it may also stretch others.", "Stability away from Γ wasn't calculated.", "The values leave out spin–orbit coupling.", "The remaining notes are on the crystal's structure and ground state.", "The gap in r²SCAN+rVV10 is typically 20 to 30% too narrow, by our tests.", "With spin–orbit coupling a gap in r²SCAN+rVV10 is usually too narrow, so it needn't be nearer the real one than the gap without."], "caution": "Some of these results are doubtful; see the notes after them.", "values": {"lines_allowed_by_symmetry": 6, "strongest_line_cm-1": 125, "strongest_line_percent_of_area": 81, "strongest_line_efficiency_1e-9_per_cm_per_sr": 320, "total_efficiency_1e-9_per_cm_per_sr": 390, "lines": [{"frequency_cm-1": 33, "symmetry": "E", "area_percent_of_strongest": null, "kinetic_energy_and_motion": "Te 54%, Cd 25%, Zn 21%"}, {"frequency_cm-1": 125, "symmetry": "A1", "area_percent_of_strongest": 100, "kinetic_energy_and_motion": "Te 56%, Cd 28%, Zn 16%"}, {"frequency_cm-1": 151, "symmetry": "A1", "area_percent_of_strongest": 3, "kinetic_energy_and_motion": "Te 54%, Cd 46%; stretches Cd–Te"}, {"frequency_cm-1": 152, "symmetry": "E", "area_percent_of_strongest": 9, "kinetic_energy_and_motion": "Te 50%, Cd 49%; stretches Cd–Te"}, {"frequency_cm-1": 160, "symmetry": "E", "area_percent_of_strongest": 7, "kinetic_energy_and_motion": "Zn 63%, Te 37%; stretches Zn–Te"}, {"frequency_cm-1": 176, "symmetry": "A1", "area_percent_of_strongest": 4, "kinetic_energy_and_motion": "Zn 69%, Te 31%; stretches Zn–Te"}], "optical_modes_by_where_symmetry_allows_them": {"Raman and infrared": "3A1 + 3E"}, "mean_electronic_permittivity": 7.74}, "structure": {"cell": {"a": 4.446, "c": 21.933}, "sites": [["Cd", "3a", 0, 0, 0], ["Zn", "3a", 0, 0, 0.4977], ["Te", "3a", 0, 0, 0.128], ["Te", "3a", 0, 0, 0.6176]], "relaxed_in": "r²SCAN+rVV10", "starting_structure": "a calculated one from the Alexandria database"}, "ground_state": {"method": "r²SCAN+rVV10", "program": "dft", "energy_above_hull_meV_per_atom": 21, "magnetic_order": "none"}, "notes_on_the_results": {"notes": ["Its lines under 50 cm⁻¹ aren't counted among the strongest, in the shares or in the efficiencies. They lie close to the laser's own line, and their areas go nearly as the inverse square of an unsure frequency. As calculated, and in percent of the strongest line above 50 cm⁻¹, the area is 172 at 33 cm⁻¹.", "In the vibration at 125 cm⁻¹, with the largest move of an atom taken as 0.1 Å, the first-order changes of length include +0.01 to +0.05 Å for Zn–Te (2.63 to 2.69 Å long, and changing most at 2.69) and −0.07 to +0.02 Å for Cd–Te (2.78 to 2.81 Å long, and changing most at 2.78).", "With a least direct gap of only 1.24 eV in r²SCAN+rVV10, the Raman strengths are rough, and in our test a gap of 1.2 eV gave ZnO the wrong strongest line. They grow fast as a gap narrows, so any error in the gap shows in them, and a laser of 2.33 eV that is near the real gap, or above it, gives other strengths, by resonance.", "Polar modes are given at their transverse frequencies, with only the Raman area that is scattered within about 15 cm⁻¹ of those. Their longitudinal and oblique waves scatter at other frequencies, up to 195 cm⁻¹, and are left out of the lines, the total and the shares.", "The remaining notes are on the crystal's structure and ground state.", "Another structure of this formula, one from the Materials Project in space group I-42d, lies 18 meV per atom below the crystal."]}, "run_times": {"this_property": ["r²SCAN+rVV10 finite-difference Γ-point phonons with their ground state (4 atoms, 196 k-points): 24 s on 16 vCPUs (AMD EPYC).", "r²SCAN DFPT permittivity and Born charges with their ground state (4 atoms, 196 k-points, 784-point k-mesh for the density and further k-points of its own for the field's response): 57 s on 4 vCPUs (AMD EPYC).", "r²SCAN DFPT Raman tensors and χ⁽²⁾ with their ground state (4 atoms, 5×5×5 k-mesh, 12×12×12 k-mesh for the density and further k-points of its own for the field's response): 3.5 min on 16 vCPUs (AMD EPYC).", "Together these used 65 vCPU-minutes."]}}